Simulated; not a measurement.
{"formula": "BaFe(PO4)(OH)", "space_group": "P2_12_12_1", "property": "band gap and magnetic moments under pressure", "method": {"name": "r²SCAN+U (U = 2.5 eV on Fe), from cells of slightly less and more volume with the shape and atoms relaxed, at 0 K", "program": "dft", "known_error": "In our tests of r²SCAN on nine mostly stiff crystals without moments, the gap's dE/d ln V was on average 1.0 eV from the measured one and its dE/dP 7 meV per GPa, though a soft crystal's error per GPa can be many times that, and those tests say nothing of a magnet's slopes."}, "notes": ["The remaining notes are on the crystal's structure and ground state.", "In our tests on oxides, the gap in r²SCAN with a U missed measured ones by 0.5 eV on average, and was about as often too wide as too narrow.", "r²SCAN+U can choose the wrong magnetic order, or give one to a crystal that really has none."], "caution": "Some of these results are doubtful; see the notes after them.", "values": {"gap_slope_with_pressure_meV_per_GPa": null, "gap_slope_with_log_volume_eV": null, "least_direct_gap_slope_with_log_volume_eV": null, "log_moment_slope_with_log_volume": null, "hydrostatic_bulk_modulus_GPa": null}, "structure": {"cell": {"a": 5.291, "b": 8.756, "c": 9.589}, "sites": [["Ba", "4a", 0.0154, 0.2516, 0.1993], ["Fe", "4a", 0.0234, 0.4629, 0.586], ["H", "4a", 0.0209, 0.2602, 0.858], ["P", "4a", 0.0109, 0.0779, 0.5906], ["O", "4a", -0.0448, 0.6821, 0.5723], ["O", "4a", 0.0494, 0.7462, 0.8721], ["O", "4a", 0.0717, 0.5446, 0.0612], ["O", "4a", 0.1414, 0.479, 0.8065], ["O", "4a", 0.2028, 0.952, 0.1078]], "relaxed_in": "r²SCAN+U (U = 2.5 eV on Fe)", "starting_structure": "a calculated one from the Materials Project"}, "ground_state": {"method": "r²SCAN+U", "program": "dft", "energy_above_hull_meV_per_atom": 7, "band_gap_eV": 3.51, "magnetic_order": "antiferromagnetic"}, "notes_on_the_results": {"notes": ["Under pressure the cell's shape doesn't follow smoothly, so the numbers that follow may be far off, and don't count as results. With 2% less and more volume (steps of 0.02 in ln V), and the shape and atoms relaxed, in the same magnetic order, the pressure changes by +1.42 and −1.27 GPa, which is a bulk modulus of 67.2 GPa. Each 1% of volume changes a by 0.50%, b by 0.29% and c by 0.21%. The r²SCAN+U gap changes by +13 meV when squeezed and by −31 meV when stretched. Those make no single slope. The squeezed side alone gives a dE/d ln V of −0.65 eV and the stretched side −1.55, and neither counts as a result. The least direct gap changes by −6 meV when squeezed and by −10 meV when stretched. Those make no single slope. The squeezed side alone gives a dE/d ln V of 0.30 eV and the stretched side −0.50, and neither counts as a result. The integral of the spin density's size, which is 0.44 μB per atom, changes by −0.03% when squeezed and by +0.03% when stretched, so d ln m/d ln V is 0.01.", "Its elastic constants didn't settle whether the structure is mechanically stable, and these results are for it with its symmetry kept."]}, "run_times": {"this_property": ["r²SCAN+U relaxation in a fixed cell, 9 runs (72 atoms, 48 k-points, spin-polarised): from 5.3 min (5 steps) to 14 min (8 steps) on 16 vCPUs, summing to 86 min.", "r²SCAN+U single point with band energies, 3 runs (72 atoms, 48 k-points, spin-polarised): from 2.8 min (bands at 42 k-points) to 6.2 min (bands at 31 k-points) on 16 vCPUs, summing to 12 min.", "Together these used 26 vCPU-hours."]}}